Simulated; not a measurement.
{"formula": "SrPdP6", "space_group": "C2/m", "property": "band gap under pressure", "method": {"name": "r²SCAN, from cells of slightly less and more volume with the shape and atoms relaxed, at 0 K", "program": "dft", "known_error": "In our tests of r²SCAN on nine mostly stiff crystals without moments, the gap's dE/d ln V was on average 1.0 eV from the measured one and its dE/dP 7 meV per GPa, though a soft crystal's error per GPa can be many times that."}, "caution": "The crystal's structure or ground state is in some doubt; see the notes after the results.", "structure": {"cell": {"a": 8.29, "b": 8.057, "c": 6.165, "beta": 122.62}, "sites": [["Sr", "2a", 0, 0, 0], ["Pd", "2c", 0, 0, 0.5], ["P", "4i", 0.479, 0, 0.8045], ["P", "8j", 0.2444, 0.3031, 0.3285]], "relaxed_in": "r²SCAN", "starting_structure": "a calculated one from the Alexandria database"}, "values": {"gap_slope_with_pressure_meV_per_GPa": 103, "gap_slope_with_log_volume_eV": -3.57, "least_direct_gap_slope_with_log_volume_eV": -1.87, "hydrostatic_bulk_modulus_GPa": 34.6}, "ground_state": {"method": "r²SCAN", "program": "dft", "energy_above_hull_meV_per_atom": 120, "band_gap_eV": 0.26, "magnetic_order": "none"}, "notes_on_the_results": {"notes": ["With 1% less and more volume (steps of 0.01 in ln V), and the shape and atoms relaxed, the pressure changes by +0.36 and −0.33 GPa, which is a bulk modulus of 34.6 GPa. Each 1% of volume changes a by 0.85%, b by −0.02% and c by 0.67%, and the angles too.", "The r²SCAN gap changes by +35 meV when squeezed and by −36 meV when stretched, so dE/d ln V is −3.57 eV and dE/dP is 103.3 meV per GPa.", "The least direct gap changes by +18 meV when squeezed and by −19 meV when stretched, so its dE/d ln V is −1.87 eV and its dE/dP is 54.0 meV per GPa.", "The remaining notes are on the crystal's structure and ground state.", "In r²SCAN, a gap as narrow as this crystal's is often half the real one, or less."]}, "run_times": {"this_property": ["r²SCAN relaxation in a fixed cell, 7 runs (8 atoms, 252 k-points): from 5 s (2 steps) to 14 s (5 steps) on 16 vCPUs, summing to 66 s.", "r²SCAN single point with band energies, 3 runs (8 atoms, 144 k-points): from 7 s (bands at 224 k-points) to 11 s (bands at 216 k-points) on 16 vCPUs (AMD EPYC), summing to 28 s.", "Together these used 25 vCPU-minutes."]}}